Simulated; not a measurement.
{"formula": "RhAuSn4", "space_group": "Pbam", "property": "electric field gradients and quadrupole couplings", "method": {"name": "r²SCAN", "program": "dft", "known_error": "These runs use's own PAW data, which differ from the ground state's."}, "notes": ["The gradients are for atoms at rest. Vzz is the tensor's principal value of largest size. A coupling is the size of eQVzz/h, for the isotope's tabulated quadrupole moment Q (Stone, IAEA, INDC(NDS)-0833, 2021). A site's number counts its element's sites in the structure's order.", "Spin–orbit coupling is left out, which can move the gradients at and beside Au and Sn. In our tests it moved some heavy elements' by next to nothing, and Bi's in Bi₂Se₃ by over half.", "The remaining notes are on the crystal's structure and ground state.", "r²SCAN puts grey tin, the reference for Sn, about 0.1 eV per atom too far below white tin, the metal (against the real difference in Mehl et al., arXiv:2010.07168). So a metal's formation energy can be about 0.1 eV too high for each Sn atom, as our fit to measured intermetallics also finds, with a wide scatter. That changes its energy above the hull only where elemental Sn is a competing phase."], "caution": "Some of these results are doubtful; see the notes after them.", "values": {"sites": {"Rh": {"Vzz_1e21_V_per_m2": -6.06, "asymmetry": 0.44}, "Au": {"Vzz_1e21_V_per_m2": -12.8, "asymmetry": 0.04, "Vzz_axis": "towards a neighbouring Sn", "isotope": "197Au", "quadrupole_coupling_size_MHz": 169, "highest_NQR_line_MHz": 84.5}, "Sn1": {"Vzz_1e21_V_per_m2": -17.3, "asymmetry": 0.94}, "Sn2": {"Vzz_1e21_V_per_m2": 9.74, "asymmetry": 0.79}}}, "structure": {"cell": {"a": 7.22, "b": 7.3, "c": 5.089}, "sites": [["Rh", "2a", 0, 0, 0], ["Au", "2d", 0, 0.5, 0.5], ["Sn", "4g", 0.1559, 0.3578, 0], ["Sn", "4h", 0.1455, 0.1282, 0.5]], "relaxed_in": "r²SCAN", "starting_structure": "a calculated one from the Alexandria database"}, "ground_state": {"method": "r²SCAN", "program": "dft", "energy_above_hull_meV_per_atom": 90, "magnetic_order": "none"}, "notes_on_the_results": {"notes": ["Among the atoms of Au, Vzz lies along 2 different directions.", "By Löwdin's projections in the DFT code, Au's d orbitals hold 9.58 electrons, and dxy + dx²−y² − (dxz + dyz)/2 − dz² is +0.03, with z along the axis of Vzz. These counts move charge from anions to cations, so they compare only between sites with like neighbours, and to about 0.03 electron. A positive imbalance makes Vzz more positive, but uneven p orbitals, which aren't counted, often outweigh it.", "The gradient at Au is less sure than the known error says. Those of linear gold(I) were 11 to 38% too small, and those of square-planar gold(III) up to 1.9 mm/s off, most of all where the measured one is near zero.", "At Rh, Sn1 and Sn2, a coarser mesh of k-points may change the gradient by up to a quarter, or by 0.04 × 10²¹ V/m² where it is small.", "Where the asymmetry is near 1, Vzz's sign and axis say little.", "The remaining notes are on the crystal's structure and ground state.", "Another structure of this formula, one from Alexandria in space group P4/mmm, lies 66 meV per atom below the crystal."]}, "run_times": {"this_property": ["r²SCAN single point with electric field gradients (12 atoms, 700 k-points): 2.0 min on 4 vCPUs (Intel Xeon).", "r²SCAN single point with electric field gradients on a coarser k-mesh as a check (12 atoms, 350 k-points): 2.0 min on 4 vCPUs (Intel Xeon).", "r²SCAN single point (12 atoms, 350 k-points): 34 s on 16 vCPUs (Intel Xeon).", "Together these used 25 vCPU-minutes."]}}